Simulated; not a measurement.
{"formula": "BaGeF6", "space_group": "R-3m", "property": "point defect", "of": {"defect": "Cr on Ge's site"}, "method": {"name": "DD-RSH-CAM supercell at one k-point, with the atoms held where r²SCAN left them after a search in PBEsol, and corrected for its size", "program": "VASP 6.6.1, with our DFT code for the band gap and the permittivities, and pydefect 0.10.1 for the correction", "known_error": "Only four levels of V to Ni in semiconductors were checked, which were 0.5 eV from measured ones on average and up to 1.2."}, "notes": ["Charges from +2 to −4 were calculated, in a supercell of 64 atoms whose images lie 9.7 Å apart. There, at one mean-value k-point, away from Γ, VASP relaxed 44 defect structures with PBEsol, and then, with r²SCAN, the best at each charge that the defect held. A relaxation stops, often at its first step in the second functional, once it is predicted to gain under 4 meV more in the first or 8 meV in the second, and that gain is counted. One that runs out of steps may have up to 50 meV left. The size correction (after Kumagai and Oba) uses a static permittivity of 7.4 to 7.7 by axis.", "Only the nearest neighbours are listed, so longer bonds may be left out.", "The remaining notes are on the crystal's structure and ground state.", "The gap of a halide in r²SCAN is typically 25 to 35% too narrow, by our tests."], "caution": "Some of these results are doubtful; see the notes after them.", "structure": {"cell": {"a": 7.341, "c": 7.107}, "sites": [["Ba", "3a", 0, 0, 0], ["Ge", "3b", 0, 0, 0.5], ["F", "18h", 0.1137, 0.8863, 0.6515]], "relaxed_in": "r²SCAN", "starting_structure": "a measured one from the Crystallography Open Database"}, "values": {"host_band_gap_eV": 12.89, "stable_charges": [2, 1, 0, -1, -3, -4], "transition_levels": [{"charges": "+2/+1", "above_valence_band_eV": 1.19, "below_conduction_band_eV": 11.7}, {"charges": "+1/0", "above_valence_band_eV": 2.27, "below_conduction_band_eV": 10.62}, {"charges": "0/-1", "above_valence_band_eV": 5.43, "below_conduction_band_eV": 7.46}, {"charges": "-1/-3", "above_valence_band_eV": 11.3, "below_conduction_band_eV": 1.59}, {"charges": "-3/-4", "above_valence_band_eV": 11.85, "below_conduction_band_eV": 1.04}]}, "ground_state": {"method": "r²SCAN", "program": "our DFT code", "energy_above_hull_meV_per_atom": 0, "magnetic_order": "none"}, "notes_on_the_results": {"notes": ["VASP then ran DD-RSH-CAM on eight of the defect's structures and on the perfect cell, with the atoms held. Those are the states that were stable in r²SCAN or might become so, with any other spin that lay lowest in PBEsol but that neither of the two could hold, and the hybrid hasn't tested any other charge. The valence-band top is the perfect cell's highest level, moved by r²SCAN's step from its k-point to the true top, and the gap of 12.9 eV is DD-RSH-CAM's by our DFT code. DD-RSH-CAM's share of exact exchange falls from 100% at short range to 44% at long range, which is the inverse of the crystal's electronic permittivity, and is half way between at 0.3 Å.", "As the Fermi level rises through the gap, the defect's charge goes from +2 to +1, then 0, then −1, then −3, then −4. (+2/+1) lies 1.19 eV above the valence-band top and 11.70 eV below the conduction-band bottom. (+1/0) lies 2.27 eV above the valence-band top and 10.62 eV below the conduction-band bottom. (0/−1) lies 5.43 eV above the valence-band top and 7.46 eV below the conduction-band bottom. (−1/−3) lies 11.30 eV above the valence-band top and 1.59 eV below the conduction-band bottom. It takes more than one electron at once (negative U), and there the charge −2 lies 0.87 eV higher. (−3/−4) lies 11.85 eV above the valence-band top and 1.04 eV below the conduction-band bottom.", "Counting from the valence-band top, the study from r²SCAN's energies, in HSE06's gap of 8.6 eV, has (+2/+1) at 0.31 eV; (+1/0) at 2.05 eV; (0/−1) at 4.14 eV; (−1/−3) at 7.91 eV; (−3/−4) at 8.17 eV. That puts (+2/+1) 8.25 eV, (+1/0) 6.51 eV, (0/−1) 4.43 eV, (−1/−3) 0.65 eV and (−3/−4) 0.40 eV below HSE06's conduction-band bottom.", "At a charge of +2, with two unpaired electrons and 87% of the atoms' spin on one Cr and one F, it has 6 F at 1.76 Å, where Ge had 6 F at 1.80 Å. At a charge of +1, with one unpaired electron and 91% of the atoms' spin on one Cr, it has 6 F at 1.76 Å, where Ge had 6 F at 1.80 Å. At a charge of 0, with two unpaired electrons and 99% of the atoms' spin on one Cr, it has 6 F at 1.83 Å, where Ge had 6 F at 1.80 Å. At a charge of −1, with three unpaired electrons and 98% of the atoms' spin on one Cr, it has 6 F at 1.91 Å, where Ge had 6 F at 1.80 Å. At a charge of −3, with three unpaired electrons and 98% of the atoms' spin on one Cr, it has 6 F at 1.91 Å, where Ge had 6 F at 1.80 Å.", "At a charge of +2, DD-RSH-CAM leaves a force of 8.4 eV/Å, net of any in the perfect cell, on an atom, so that state might gain up to some tenths of an eV by relaxing.", "At a charge of +2, 0, −2 and −4 at least one starting structure didn't settle, or rearranged the whole cell, and is left out. Where Cr has a partly filled d or f shell, its levels are less sure, since its structures and spins come from semilocal functionals, and a hybrid too can misplace such a shell.", "In the study in r²SCAN, the last hole at a charge of +2 is bound hardly more deeply, if at all, than one that traps itself in the perfect crystal, which gains 1.33 eV with its self-interaction avoided. So it may belong or pass to the host, and that charge may not be stable. In the study in r²SCAN, the last electron at a charge of −3 and −4 is bound hardly more deeply, if at all, than one that traps itself in the perfect crystal, which gains 1.64 eV with its self-interaction avoided. So it may belong or pass to the host, and those charges may not be stable. In our tests on seven alkali halides, DD-RSH-CAM's gap was within 0.45 eV of the measured one in five, and 0.8 and 1.3 eV too wide in the two fluorides. So this gap may be too wide, and levels may lie nearer one edge or both than is given."]}, "run_times": {"this_property": ["Our DFT code, r²SCAN DFPT permittivity and Born charges with their ground state (8 atoms, 100 k-points, further k-points of its own for the field's response): 12 s on 4 vCPUs (AMD EPYC).", "Our DFT code, RPA@r²SCAN dielectric matrix at one q-point with its ground state (8 atoms, 2×2×2 k-mesh, 992 empty bands, 150 eV screening cutoff): 9 s on 16 vCPUs (AMD EPYC).", "Our DFT code, DD-RSH-CAM single point (8 atoms, 54 k-points): 17 s on 16 vCPUs (AMD EPYC).", "Our DFT code, r²SCAN single point (8 atoms, 100 k-points): 8 s on 4 vCPUs (AMD EPYC).", "Our DFT code, HSE06 single point (8 atoms, 54 k-points): 12 s on 16 vCPUs (AMD EPYC).", "Our DFT code, r²SCAN single point with band energies (8 atoms, 160 k-points, bands at 4 k-points): 9 s on 4 vCPUs (AMD EPYC).", "Our DFT code, r²SCAN DFPT Γ-point phonons, permittivity and Born charges with their ground state (8 atoms, 100 k-points, further k-points of its own for the field's response): 12 s on 16 vCPUs (AMD EPYC).", "pydefect, finite-size charge corrections, 39 runs: 1 to 4 s each on 4 vCPUs, summing to 91 s.", "Its runs, timed or not, include those on the perfect crystal, and the semilocal search for the defect's structures."]}}